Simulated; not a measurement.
{"formula": "CaYAl3O7", "space_group": "Cmm2", "property": "elastic stiffness", "method": {"name": "r²SCAN, from the stresses under small strains with the atoms relaxed, at 0 K", "program": "dft", "known_error": "In our tests of r²SCAN on semiconductors and insulators without moments, the bulk modulus was typically 6% from the measured one (167 crystals), and the shear modulus 4%, mostly too high (57)."}, "notes": ["The remaining notes are on the crystal's structure and ground state.", "The gap in r²SCAN is typically 20 to 30% too narrow, by our tests."], "caution": "Some of these results are doubtful; see the notes after them.", "values": {"bulk_modulus_GPa": null, "shear_modulus_GPa": null, "young_modulus_GPa": null, "poisson_ratio": null, "elastically_stable": null, "elastic_constants_GPa": null, "density_g_per_cm3": 3.59}, "structure": {"cell": {"a": 10.866, "b": 10.878, "c": 5.042}, "sites": [["Ca", "4e", 0, 0.1599, 0], ["Y", "4d", 0.3391, 0, 0.0316], ["Al", "4c", 0.25, 0.25, 0.516], ["Al", "4d", 0.146, 0, 0.4729], ["Al", "4e", 0, 0.3562, 0.5596], ["O", "2a", 0, 0, 0.3347], ["O", "2b", 0, 0.5, 0.7177], ["O", "4d", 0.1529, 0, 0.8146], ["O", "4e", 0, 0.3688, 0.2163], ["O", "8f", 0.1248, 0.2863, 0.7169], ["O", "8f", 0.2214, 0.1225, 0.3118]], "relaxed_in": "r²SCAN", "starting_structure": "a calculated one from the Alexandria database"}, "ground_state": {"method": "r²SCAN", "program": "dft", "energy_above_hull_meV_per_atom": 34, "magnetic_order": "none"}, "notes_on_the_results": {"notes": ["Two cells with opposite strains lie on average 0.04 meV per atom lower than they would if their stress were linear in the strain, so the stresses give no reliable elastic constants. That happens where the structure is a shallow saddle at 0 K, so that a small strain of either sign tips its atoms off their places.", "A linear fit to the stresses all the same gives, in GPa, C₁₁ = 262, C₁₂ = 67.3, C₁₃ = 73.6, C₂₂ = 213, C₂₃ = 57.1, C₃₃ = 215, C₄₄ = 33.3, C₅₅ = 43.6, C₆₆ = 53.6 (atoms relaxed under strains of about 1%, x along a and y in the plane of a and b). Hill's mean of those gives a bulk modulus of 120 GPa and a shear modulus of 55.5 GPa. These numbers may be far off, and don't count as results."]}, "run_times": {"this_property": ["r²SCAN relaxation in a fixed cell for the elastic constants, 7 runs (24 atoms, 64 k-points): from 11 s (3 steps) to 42 s (7 steps) on 16 vCPUs (AMD EPYC), summing to 3.0 min."]}}